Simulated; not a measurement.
{"formula": "K2Hg3F8", "space_group": "C2/m", "property": "spin–orbit splittings at the band edges", "method": {"name": "r²SCAN with spin–orbit coupling", "program": "dft", "known_error": "In our tests on 11 semiconductors with no atom heavier than tellurium, r²SCAN's split-off energies were typically 5% under the measured ones (in Carrier and Wei, arXiv:cond-mat/0403409), while its gaps are usually too narrow, and its spin splittings have had only one test against measurement (Sakano et al., arXiv:1205.3005)."}, "notes": ["The bands, and so the gap, were made self-consistent with spin–orbit coupling, with no atom moved.", "The crystal has an inversion, which with time reversal keeps every level twofold, so no band's spins are split.", "Coordinates of k are in the reciprocal axes of the conventional cell.", "The remaining notes are on the crystal's structure and ground state.", "The gap of a halide in r²SCAN is typically 25 to 35% too narrow, by our tests.", "With spin–orbit coupling a gap in r²SCAN is usually too narrow, so it needn't be nearer the real one than the gap without."], "values": {"r²SCAN_gap_without_the_coupling_eV": 2.46, "r²SCAN_gap_with_the_coupling_eV": 2.35, "valence_top_at": "zone-boundary point k = (0, 0, 0.5)", "conduction_bottom_at": "Γ", "valence_spin_splitting_meV": 0, "valence_spin_splitting_coefficient_α_eV_Å": 0, "conduction_spin_splitting_meV": 0, "conduction_spin_splitting_coefficient_α_eV_Å": 0}, "structure": {"cell": {"a": 12.489, "b": 7.181, "c": 6.011, "beta": 111.45}, "sites": [["K", "4i", 0.2816, 0, 0.8475], ["Hg", "2a", 0, 0, 0], ["Hg", "4h", 0, 0.258, 0.5], ["F", "4i", 0.1002, 0, 0.4249], ["F", "4i", 0.3973, 0, 0.5636], ["F", "8j", 0.1099, 0.212, 0.8977]], "relaxed_in": "r²SCAN", "starting_structure": "a calculated one from the Alexandria database"}, "ground_state": {"method": "r²SCAN", "program": "dft", "energy_above_hull_meV_per_atom": 33, "magnetic_order": "none"}, "notes_on_the_results": {"notes": ["Without the coupling, neither edge is a threefold level that lies clear of the other bands, so no split-off energy is given."]}, "run_times": {"this_property": ["r²SCAN+SOC single point with band energies (13 atoms, 48 k-points, with a search for the band edges over many further k-points): 18 s on 16 vCPUs (Intel Xeon)."]}}